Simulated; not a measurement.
{"formula": "GaSbO3", "space_group": "Cc", "property": "band gap under pressure", "method": {"name": "r²SCAN, from cells of slightly less and more volume with the shape and atoms relaxed, at 0 K", "program": "dft", "known_error": "In our tests of r²SCAN on nine mostly stiff crystals without moments, the gap's dE/d ln V was on average 1.0 eV from the measured one and its dE/dP 7 meV per GPa, though a soft crystal's error per GPa can be many times that."}, "notes": ["The slopes leave out spin–orbit coupling, which can change them.", "The remaining notes are on the crystal's structure and ground state.", "The gap in r²SCAN is typically 20 to 30% too narrow, by our tests."], "caution": "Some of these results are doubtful; see the notes after them.", "structure": {"cell": {"a": 10.311, "b": 5.577, "c": 5.549, "beta": 111.82}, "sites": [["Ga", "4a", 0, 0.1731, 0], ["Sb", "4a", 0.2072, 0.3154, 0.633], ["O", "4a", 0.0574, 0.085, 0.3465], ["O", "4a", 0.0766, 0.4371, 0.9093], ["O", "4a", 0.3078, 0.3545, 0.3731]], "relaxed_in": "r²SCAN", "starting_structure": "a calculated one from the Alexandria database"}, "values": {"gap_slope_with_pressure_meV_per_GPa": null, "gap_slope_with_log_volume_eV": null, "least_direct_gap_slope_with_log_volume_eV": null, "hydrostatic_bulk_modulus_GPa": 31.9}, "ground_state": {"method": "r²SCAN", "program": "dft", "energy_above_hull_meV_per_atom": 67, "band_gap_eV": 2.69, "band_gap_with_spin_orbit_eV": 2.67, "magnetic_order": "none"}, "notes_on_the_results": {"notes": ["With 2% less and more volume (steps of 0.02 in ln V), and the shape and atoms relaxed, the pressure changes by +0.64 and −0.64 GPa, which is a bulk modulus of 31.9 GPa. Each 1% of volume changes a by 0.07%, b by 0.25% and c by 0.55%, and the angles too.", "The r²SCAN gap changes by +43 meV when squeezed and by −30 meV when stretched. Those make no single slope. The squeezed side alone gives a dE/d ln V of −2.16 eV and the stretched side −1.52, and neither counts as a result.", "The least direct gap changes by +73 meV when squeezed and by −56 meV when stretched. Those make no single slope. The squeezed side alone gives a dE/d ln V of −3.64 eV and the stretched side −2.82, and neither counts as a result."]}, "run_times": {"this_property": ["r²SCAN relaxation in a fixed cell, 7 runs (10 atoms, 280 k-points): from 13 s (3 steps) to 38 s (7 steps) on 16 vCPUs, summing to 2.5 min.", "r²SCAN single point with band energies, 3 runs (10 atoms): from 18 s (60 k-points, bands at 66 k-points) to 19 s (60 k-points, bands at 78 k-points) on 4 vCPUs (Intel Xeon), summing to 56 s.", "Together these used 44 vCPU-minutes."]}}